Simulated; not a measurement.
{"formula": "YAg8Zn4", "space_group": "I4/mmm", "property": "Bader charges", "method": {"name": "r²SCAN, with Bader's analysis of the density", "program": "our DFT code", "known_error": "In our tests on over 100 crystals, our DFT code's and VASP's mean charges of an element differed by 0.01 e in the median, and by about 0.3 e at most, in perchlorates, where our DFT code's match a calculation with all the electrons."}, "notes": ["Sites are numbered by element in the order of the structure's list, and are given only where an element's atoms differ by 0.05 e or more.", "A Bader charge is not an oxidation state: in a salt it's usually smaller, and in an alloy it also counts how the atoms share the space.", "Our own script averages the atoms' charges, and gives any maximum of the density on a bond between two like atoms of a non-metal or metalloid to those atoms.", "Electrons between the atoms, as in an electride, count as an atom's unless the density has a maximum there."], "values": {"mean_charges_e": {"Y": 1.78, "Ag": -0.29, "Zn": 0.14}, "charges_of_unlike_sites_e": {"Ag1": -0.23, "Ag2": -0.36}, "mean_basin_volumes_Å3": {"Y": 16.6, "Ag": 19.0, "Zn": 13.8}}, "structure": {"cell": {"a": 9.304, "c": 5.167}, "sites": [["Y", "2a", 0, 0, 0], ["Ag", "8i", 0.3481, 0, 0], ["Ag", "8j", 0.2845, 0.5, 0], ["Zn", "8f", 0.25, 0.25, 0.25]], "relaxed_in": "r²SCAN", "starting_structure": "a calculated one from the Open Quantum Materials Database"}, "ground_state": {"method": "r²SCAN", "program": "our DFT code", "energy_above_hull_meV_per_atom": 3, "magnetic_order": "none"}, "run_times": {"this_property": ["Our DFT code, r²SCAN single point with Bader charges (13 atoms, 384 k-points): 34 s on 4 vCPUs (AMD EPYC)."]}}